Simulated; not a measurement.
{"material": "amorphous Ge₀.₈Si₀.₂O₂ on GaN", "family": "amorphous insulators on GaN and silicon carbide", "design": {"channel": "GaN", "host": "Ge", "guest": "Si", "share": 0.2, "nitrogen": 0}, "what": "band alignment of amorphous Ge₀.₈Si₀.₂O₂ on GaN(0001)", "method": "The line-up is the mean of 10 stacks in r²SCAN, and the insulator's edges are the median of 6 vibrating cells in dielectric-dependent PBE0. All were quenched with the learned potential PET-MAD. The channel's edges are HSE06's, with spin–orbit coupling. The code is our DFT code, but for the channel's lattice and spin–orbit shift and the permittivity, which are VASP's. The interfaces are abrupt, with no interlayer. A stack has a gap if r²SCAN gives it over 0.3 eV at its one k-point. The others are averaged in, and the barriers are unsound if they are the majority. The optical permittivity is from r²SCAN in VASP.", "check_against_measurements": {"summary": "Barriers for holes were compared with 18 photoemission values from three groups, mostly of simple oxides on GaN. A change of insulator within one group's values was 0.63 eV off, against 1.03 eV for predicting no change, but among the metal oxides alone it was hardly better than predicting no change. Barriers for electrons failed the same check (1.6 eV off, no better than no change), and oxynitrides, the interface's own dipole and the other properties are unchecked.", "properties": {"barrier for holes": {"bar": "missed, with an error in a change of 0.63 eV, where 0.5 was allowed and predicting no change gives 1.03", "least_change_taken_as_resolved": "0.65 eV"}}, "failed": {"barrier for electrons": "an error in a change of 1.63 eV, against a bar of 0.50 and 1.60 for predicting no change"}}, "known_limit": "Against 12 measured cases on GaN and SiC, ten of this method's conduction edges were within about 0.8 eV, as often high as low. MgO's was about 3 eV too low, and that of an oxide of Al and Ti 1.5 eV too high. So a change in the barrier for electrons between insulators was no better than predicting none.", "caveats": ["By our own rule, a cell is partly crystallised if its cations' strongest Bragg peak is over half a perfect crystal's. Glassy ones have 0.15 to 0.4 of it, and some lie between.", "The hybrid's gaps of these glasses can miss those of real films by about 2 eV either way. Silica's is 9.9 eV against a measured 8.9 (Afanas'ev and Stesmans, 2000), and MgO's barriers on GaN are 2.3 eV for holes and 0.1 for electrons, against a measured 1.2 and 2.8 (Supardan and colleagues, 2019)."], "percent_of_stacks_with_a_gap": 100.0, "channel_gap_ev": 3.154, "values": {"electron_barrier_ev": 1.395, "hole_barrier_ev": 2.588, "insulator_gap_ev": 7.137, "density_g_cm3": 3.312, "optical_permittivity": 2.446}, "standard_errors_of_sampling": {"electron_barrier_ev": 0.235, "hole_barrier_ev": 0.248, "insulator_gap_ev": 0.175, "density_g_cm3": 0.046, "optical_permittivity": 0.023}, "partly_crystallised_but_counted_with_the_rest": {"stacks": "0 of 10", "cells_of_the_glass": "0 of 6"}, "definitions": "The barrier for holes is the channel's valence edge less the insulator's, and that for electrons is the insulator's conduction edge less the channel's. By our own rule, the glass's valence edge passes over one filled level for every 20 anions, which in oxides usually puts it 0.2 to 0.7 eV under the highest, and with nitrogen can put it further. Its conduction edge passes over up to as many empty levels that are spread over fewer than ten atoms.", "run_times": ["r²SCAN and HSE06 on the channel's crystal in our DFT code (4 atoms): 11 s on 16 vCPUs (Intel Xeon).", "melt, quench and vibrations of the glass with PET-MAD, 6 runs (120 atoms): 2,340 to 3,196 s each on 4 vCPUs (AMD EPYC).", "r²SCAN relaxation of the glass in our DFT code, 6 runs (120 atoms): 107 to 389 s each on 16 vCPUs (AMD EPYC, Intel Xeon).", "levels of the glass in our DFT code, once with HSE06 and twice with dielectric-dependent PBE0, 6 runs (120 atoms): 426 to 855 s each on 16 vCPUs (AMD EPYC, Intel Xeon).", "melt and quench of the insulator on the channel with PET-MAD, 10 runs (297 atoms): 1,102 to 2,751 s each on 16 vCPUs (AMD EPYC).", "r²SCAN relaxation of the stack in our DFT code, 10 runs (387 atoms): 268 to 694 s each on 16 vCPUs (AMD EPYC, Intel Xeon)."]}